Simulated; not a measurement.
{"formula": "Ni2AuZn8", "space_group": "C2/m", "property": "orbital make-up of the electronic states", "method": {"name": "r²SCAN, with Löwdin's projections of the states", "program": "our DFT code", "known_error": "In our tests on 61 crystals, our DFT code and VASP agreed within 0.05 eV on a centre and 1 point on a share nine times in ten, but another choice of orbitals often changes a share by 10 to 60% of itself, and typically moves a centre by 0.1 eV, or by 0.3 for an early metal's d and 0.7 for a metal's p."}, "notes": ["Our DFT code projects the states on free atoms' orbitals, made orthogonal by Löwdin's method, and our own script averages over energy, so counts and shares are approximate.", "A shell's centre is the mean energy of the middle 80% of its filled states, over all its element's atoms, and its marks are the means around their 10% and 90% points. Its count includes its share of the bonds, so a formally empty shell has one too.", "In our tests against measurement (in arXiv:1505.05245 and arXiv:2007.11150), r²SCAN put the d states of Zn and Cd 1.6 to 3.2 eV too high.", "Energies are from the Fermi level, and states are counted down to −12 eV, or −17 for Zn 3d. A shell may have gaps between its marks, so its centre is a mean and needn't be a level. Weight in a distant band can pull a mark far out, and the centre too.", "Densities of states are of both spins, and are converged to about 5%, except beside narrow peaks and in dips. Those at the Fermi level are averaged over about 0.1 eV, so beside a steep edge they take in its tail.", "These states are calculated without spin–orbit coupling, which would split Au 5d."], "caution": "Some of these results are doubtful; see the notes after them.", "values": {"filled_shells": {"Ni 3d": {"electrons_per_atom": 9.1, "centre_eV": -1.85, "lower_mark_eV": -3.2, "upper_mark_eV": -1.0}, "Au 5d": {"electrons_per_atom": 9.8, "centre_eV": -5.55, "lower_mark_eV": -7.7, "upper_mark_eV": -4.1}, "Zn 3d": {"electrons_per_atom": 10.0, "centre_eV": -7.85, "lower_mark_eV": -8.5, "upper_mark_eV": -7.2}}, "states_at_the_fermi_level_per_eV_per_atom": 0.29, "mean_states_per_eV_per_atom_in_ranges_from_the_fermi_level": {"−1.5 to 0 eV": 0.58, "−0.3 to 0 eV": 0.26, "0 to 0.3 eV": 0.27, "0 to 1.5 eV": 0.25}, "shares_at_the_fermi_level_percent": {"Ni 3d": 28, "Au 5d": 2, "Zn 3d": 2, "the rest": 69}, "states_at_the_fermi_level_per_eV_per_atom_of_its_element": {"Ni 3d": 0.45, "Au 5d": 0.049, "Zn 3d": 0.006}}, "structure": {"cell": {"a": 13.548, "b": 3.751, "c": 6.104, "beta": 108.23}, "sites": [["Ni", "4i", 0.2754, 0, 0.3547], ["Au", "2a", 0, 0, 0], ["Zn", "4i", 0.1068, 0, 0.4653], ["Zn", "4i", 0.1851, 0, 0.9126], ["Zn", "4i", 0.3509, 0, 0.7896], ["Zn", "4i", 0.4516, 0, 0.2796]], "relaxed_in": "r²SCAN", "starting_structure": "a calculated one from the Alexandria database"}, "ground_state": {"method": "r²SCAN", "program": "our DFT code", "energy_above_hull_meV_per_atom": 40, "magnetic_order": "none"}, "notes_on_the_results": {"notes": ["Within 1.5 eV of the Fermi level the density of states, per eV and atom and averaged over about 0.1 eV, is highest (1.49) at the lower end of that range. Within 1.5 eV of the Fermi level it is lowest (0.21) at +0.90 eV.", "The rest of the states lies in shells that aren't named, such as most elements' outer s, or in no orbital, as between the atoms. At the Fermi level it is so large that the named shells are a poor description. Most metals' empty p shells aren't projected on, so their neighbours' counts and shares take in part of that weight."]}, "run_times": {"this_property": ["Our DFT code, r²SCAN single point with density of states (11 atoms, 600 k-points, 3,888-point k-mesh for the density of states): 67 s on 16 vCPUs (AMD EPYC)."]}}